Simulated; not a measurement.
{"formula": "Tl3Cd2VF9", "space_group": "P-3m1", "property": "effective masses", "method": {"name": "r²SCAN+U without spin–orbit coupling or phonons, as the bare bands' conductivity masses, averaged over each edge's carriers at 300 K", "program": "The DFT code and BoltzTraP2 26.3.1"}, "notes": ["A carrier's mass is the harmonic mean over directions.", "The distance to the next band is the least at one k-point, among the states within 0.1 eV of the edge.", "A density-of-states mass is that of one band with both spins which would hold as many carriers.", "Spin–orbit coupling on its heavy atoms can change the masses markedly.", "The moments are held in their order, which a real crystal may have lost at 300 K. Another order, even of nearly the same energy, can halve or double a heavy mass.", "Values are capped at 50 mₑ. A heavier mass is only rough, and the interpolation's noise can make it far too light.", "These masses can depend strongly on the U, and with the same U two codes differed by a quarter in one of our tests. Real carriers in such a crystal may hop as small polarons, which are left out.", "The remaining notes are on the crystal's structure and ground state.", "The ground state's two gaps alone don't show whether spin–orbit coupling has inverted the bands.", "In our tests on five chlorides and bromides, the gap in r²SCAN with a U was up to 1.5 eV too narrow. We have tested no fluoride, whose gap may be several eV too narrow.", "With spin–orbit coupling a gap in r²SCAN+U is usually too narrow, unless the bands are inverted, so it needn't be nearer the real one than the gap without.", "r²SCAN+U can choose the wrong magnetic order, or give one to a crystal that really has none."], "caution": "Some of these results are doubtful; see the notes after them.", "values": {"electron_mass_mₑ": 0.54, "electron_masses_by_direction_mₑ": {"in the ab plane": 0.55, "along c": 0.52}, "electron_density_of_states_mass_mₑ": 0.81, "effective_density_of_conduction_states_at_300_K_per_cm3": 1.8e+19, "conduction_bottom_at": "L", "distance_to_the_next_conduction_band_of_its_spin_eV": 0.91, "distance_to_the_conduction_bottom_of_the_other_spin_eV": 0.05, "hole_mass_mₑ": "over 50", "hole_masses_by_direction_mₑ": {"in the ab plane": "over 50", "along c": "over 50"}, "hole_density_of_states_mass_mₑ": 35, "effective_density_of_valence_states_at_300_K_per_cm3": 5.2e+21, "valence_top_at": "M", "distance_to_the_next_valence_band_of_its_spin_eV": 0.0, "distance_to_the_valence_top_of_the_other_spin_eV": "over 3"}, "structure": {"cell": {"a": 6.128, "c": 7.504}, "sites": [["Tl", "1a", 0, 0, 0], ["Tl", "2d", "1/3", "2/3", 0.3334], ["Cd", "2d", "1/3", "2/3", 0.8245], ["V", "1b", 0, 0, 0.5], ["F", "3e", 0.5, 0, 0], ["F", "6i", 0.1611, 0.8389, 0.6584]], "relaxed_in": "r²SCAN+U (U = 1 eV on V)", "starting_structure": "a calculated one from the Alexandria database"}, "ground_state": {"method": "r²SCAN+U", "program": "dft", "energy_above_hull_meV_per_atom": 23, "magnetic_order": "ferromagnetic", "kind_of_order_is_decided_in_this_method": false}, "notes_on_the_results": {"notes": ["The valence band comes within 0.02 eV of its top at L too.", "Holes, whose edge lies at M: 110 mₑ in the ab plane and 1200 along c, with a harmonic mean of 150. Their band comes within 0.02 eV of that edge at L, where the gap counts as direct. Their density-of-states mass, that of one band with both spins which would hold as many carriers as all their valleys do, is 35.0 mₑ. At the edge's own wavevector, the next band of its spin lies 0.01 eV lower. Among the states within 0.1 eV of the edge, that vertical distance falls to zero. The other spin's edge lies about 3.90 eV lower.", "The gap of these bands, 0.59 eV, is well under HSE06's, 1.45, but HSE06 can overstate the gaps of such compounds, so either may be the nearer.", "The real crystal may be a metal, without these band edges.", "The remaining notes are on the crystal's structure and ground state.", "The magnetic order is undecided, since the lowest states are too close to rank with confidence."], "on_the_method": {"known_error": "We have no test on magnets or on bands as narrow as its holes', whose masses depend strongly on the functional and the U, and whose real carriers often hop as small polarons."}}, "run_times": {"this_property": ["r²SCAN+U single point with band energies, 6 runs (15 atoms, 144 k-points, spin-polarised): from 19 s (bands at 38 k-points) to 59 s (bands at 249 k-points) on 16 vCPUs, summing to 3.6 min.", "BoltzTraP2, band interpolation and Boltzmann transport (15 atoms, 6 bands, 490 irreducible k-points): 18 s on 4 vCPUs (AMD EPYC).", "Together these used 59 vCPU-minutes."]}}